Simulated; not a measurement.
{"material": "amorphous SiO₂/largely crystalline HfO₂ with an oxide layer of 75% La and 25% Li", "family": "dipole layers between amorphous silica and largely crystalline hafnia", "design": {"dopant": "La", "codopant": "Li", "share": 25}, "added_cations_1e14_per_cm2": {"La": 5.44, "Li": 1.81}, "method": "Learned potentials made this structure. NEP89 quenched the two films, and PET-MAD relaxed them, and then, with every mass set to 25 u, melted the middle of the stack at 5000 K, held it at 3200 K for 4.5 ps, cooled it to 1400 K in 9 ps and then to 100 K, and relaxed it. r²SCAN at 500 eV (PAW, Γ point, dipole correction) then relaxed it for up to 12 steps, towards 0.12 eV/Å. Atoms tagged 0 stayed where the potentials put them, and those tagged 2 moved as one body. The undoped stacks' and crystalline oxides' values were calculated beforehand in the DFT code, with the same PAW files. A threshold shift is the vacuum step of a blank, which is the same stack with a layer of HfO₂, less this stack's.", "check_against_measurements": "This method missed its check: for six elements, differences between mean shifts were 0.32 V off, where 0.25 was allowed and predicting no change gives 0.44. That supports a large change's direction, and not its size. The other quantities are unchecked. No measured shift was compared for Li.", "limits": "There is no silicon channel, gate metal or fixed charge, and the layer was put at the interface by hand. The potentials have no explicit long-range electrostatics. PET-MAD's energies favour large dipoles more than r²SCAN's do, so it probably exaggerates differences between layers. The slab's free faces can set its gap. The melt's height is fixed by an assumed volume for each oxide, which the added thickness mostly repeats.", "note": "This is one small glass. Its step scatters from glass to glass by 0.6 to 1.2 V, depending on the layer, so only the mean of many is a prediction. A state's shares are as the DFT code divides it among the atoms, and another division would give other shares.", "zero_of_the_shifts": "The blank only adds HfO₂ to HfO₂, which should shift nothing, yet its vacuum step lies 0.26 ± 0.05 V from that of the stack with no layer, for an unknown cause. So the zero of these shifts is unsure by about that much, and those from the blank were mostly more negative than the measured ones.", "threshold_shift_of_all_cells_V": {"mean": -0.738, "standard_error": 0.068, "cells": 127, "mean_from_the_stack_with_no_layer": -0.471}, "r2SCAN": {"vacuum_step_hafnia_less_silica_eV": -0.687, "slab_gap_eV": 4.558, "highest_filled_state_shares": {"O": 0.95, "Si": 0.0, "Hf": 0.04, "La": 0.0, "Li": 0.0}, "lowest_empty_state_shares": {"O": 0.42, "Si": 0.01, "Hf": 0.44, "La": 0.12, "Li": 0.0}, "threshold_shift_V": -0.579, "largest_force_left_eV_per_angstrom": 0.067, "dopants": {"La": {"effective_coordination_number": 5.39, "oxygen_bond_angstrom": 2.43, "share_of_its_oxygens_on_Si": 0.57, "share_of_its_oxygens_on_Hf": 0.57}, "Li": {"effective_coordination_number": 3.13, "oxygen_bond_angstrom": 1.998, "share_of_its_oxygens_on_Si": 1.0, "share_of_its_oxygens_on_Hf": 0.29}}, "Si_O_Si_bridges": 39, "oxygens_on_one_Si": 18, "O_O_bonds": 0}, "structure_from_the_learned_potentials": {"cell_angstrom": [10.5, 10.5, 29.0], "elements": "O O Si O O O O O O Si Si O Si Si Si O O O Si O O O Si O O O Si Si O O Si O O O Si O Si O O Si O O O O O Si O Si O Si Si O O Si Si Si O O O O O Si O O O O Si Si O O O O Hf O O Hf Hf O O Hf O O O Hf O O O O O O O O O Hf O O O Hf Hf O O Hf O Hf O O Hf O Hf O Hf O O O Hf O Hf Hf O O O O O Hf Hf O Hf Hf Hf Hf O O O O O O Hf O O O O Hf O O O La O La La La O O La O La O O Li O O Li O", "tags": "011110111000001011111011111000010110111000100010011000110110111011010101211221211111222112112222112221111222212121111222221121121111112211222222111111111111111111", "positions_angstrom": [[4.499, 5.243, 8.175], [1.901, 2.808, 9.986], [6.521, 5.577, 16.268], [1.869, 1.983, 14.825], [5.103, 8.875, 11.422], [5.368, 9.921, 8.005], [9.199, 4.034, 13.434], [9.38, 0.069, 10.392], [9.753, 9.172, 12.633], [0.792, 3.009, 8.825], [7.914, 2.068, 6.551], [8.447, 5.785, 8.684], [2.76, 0.124, 5.811], [0.438, 2.083, 6.04], [8.078, 6.417, 10.123], [2.792, 8.955, 5.397], [4.868, 4.469, 10.859], [8.728, 7.914, 10.357], [4.954, 5.655, 9.772], [0.708, 4.365, 11.76], [2.28, 7.189, 14.975], [0.823, 3.657, 5.656], [3.679, 8.29, 10.894], [5.983, 0.759, 10.054], [8.791, 8.169, 14.932], [8.043, 2.175, 11.395], [3.044, 2.77, 14.05], [3.788, 9.513, 8.198], [1.086, 4.467, 8.107], [6.609, 2.054, 5.546], [2.963, 7.455, 6.228], [3.88, 6.804, 10.278], [4.731, 3.863, 5.921], [1.977, 2.493, 19.712], [8.246, 3.96, 14.726], [4.02, 1.155, 5.392], [1.383, 2.893, 11.536], [2.668, 8.121, 12.177], [8.696, 0.278, 14.638], [8.201, 5.135, 7.227], [9.337, 1.757, 5.798], [6.716, 5.608, 6.658], [4.446, 2.096, 14.406], [8.079, 3.522, 7.255], [2.84, 0.066, 7.43], [6.01, 0.874, 8.42], [7.11, 2.894, 14.423], [5.057, 2.26, 6.078], [9.622, 5.495, 6.457], [9.43, 1.675, 10.802], [5.98, 10.252, 11.389], [3.342, 8.028, 7.705], [1.396, 0.926, 5.35], [5.08, 5.308, 6.646], [3.175, 7.912, 13.756], [9.915, 5.131, 12.425], [7.493, 1.018, 7.742], [5.565, 6.819, 16.004], [7.317, 8.078, 18.007], [1.676, 6.366, 6.245], [5.581, 0.673, 12.605], [9.566, 9.441, 14.267], [9.87, 2.709, 9.592], [4.261, 6.503, 5.847], [3.31, 9.412, 9.77], [8.741, 5.505, 11.318], [0.707, 5.04, 6.594], [8.898, 9.278, 11.263], [0.707, 1.94, 7.622], [2.702, 2.625, 12.431], [5.08, 1.998, 7.691], [7.396, 9.581, 11.789], [8.997, 4.871, 22.111], [7.372, 0.154, 17.993], [7.233, 5.425, 17.758], [3.746, 2.284, 23.216], [7.246, 2.285, 23.218], [0.278, 2.776, 17.899], [5.495, 6.234, 23.591], [3.625, 5.661, 15.637], [3.934, 8.046, 17.867], [10.459, 7.947, 17.708], [0.556, 9.716, 14.932], [8.954, 9.226, 18.374], [0.242, 9.008, 21.835], [8.998, 3.429, 23.64], [3.745, 9.007, 21.832], [5.442, 2.446, 19.81], [4.026, 0.22, 17.85], [3.75, 6.285, 21.632], [8.83, 5.147, 19.907], [3.714, 9.302, 14.31], [7.24, 9.006, 21.833], [8.99, 10.12, 22.118], [7.244, 6.287, 21.632], [8.991, 0.985, 23.59], [1.94, 7.71, 19.486], [0.228, 6.655, 19.497], [5.493, 10.123, 22.121], [7.25, 3.757, 21.824], [1.995, 3.426, 23.634], [0.301, 1.325, 19.517], [9.016, 7.747, 19.849], [5.37, 3.935, 18.409], [7.118, 2.839, 17.956], [0.246, 6.288, 21.631], [5.498, 4.873, 22.109], [5.494, 0.988, 23.597], [0.242, 7.53, 23.221], [9.027, 10.417, 20.014], [3.744, 7.531, 23.221], [5.547, 10.407, 19.943], [8.99, 8.675, 23.645], [5.569, 5.2, 19.951], [9.002, 3.892, 18.258], [3.807, 5.406, 17.968], [7.249, 6.669, 19.551], [0.244, 2.284, 23.214], [1.993, 6.231, 23.587], [3.748, 3.755, 21.822], [1.994, 0.985, 23.588], [0.242, 1.036, 21.631], [9.115, 3.662, 16.067], [7.215, 1.371, 19.566], [7.24, 7.531, 23.222], [3.713, 2.858, 17.956], [1.968, 4.044, 18.223], [1.993, 10.118, 22.116], [5.561, 9.234, 18.182], [3.735, 6.746, 19.493], [5.522, 7.734, 19.774], [9.006, 2.443, 19.676], [0.045, 5.305, 18.01], [1.938, 4.863, 16.318], [3.752, 1.036, 21.633], [1.994, 8.674, 23.643], [3.693, 1.327, 19.502], [1.966, 5.203, 19.905], [7.241, 1.037, 21.634], [0.246, 3.756, 21.82], [5.491, 8.678, 23.65], [1.998, 4.87, 22.109], [8.994, 6.233, 23.589], [5.496, 3.431, 23.636], [6.44, 6.376, 10.027], [10.5, 6.509, 15.605], [7.631, 5.465, 15.074], [6.193, 8.514, 14.367], [5.932, 1.468, 15.95], [10.349, 1.507, 15.747], [4.362, 6.776, 13.689], [3.347, 4.382, 14.122], [6.085, 2.835, 12.227], [10.469, 0.166, 17.821], [2.042, 9.259, 17.616], [5.861, 9.695, 16.123], [0.228, 1.784, 11.842], [2.248, 0.012, 14.215], [5.452, 4.33, 16.247], [1.981, 10.474, 19.839], [3.77, 5.349, 12.382], [10.429, 6.295, 13.362]]}, "structure_after_r2SCAN": {"cell_angstrom": [10.5, 10.5, 29.0], "elements": "O O Si O O O O O O Si Si O Si Si Si O O O Si O O O Si O O O Si Si O O Si O O O Si O Si O O Si O O O O O Si O Si O Si Si O O Si Si Si O O O O O Si O O O O Si Si O O O O Hf O O Hf Hf O O Hf O O O Hf O O O O O O O O O Hf O O O Hf Hf O O Hf O Hf O O Hf O Hf O Hf O O O Hf O Hf Hf O O O O O Hf Hf O Hf Hf Hf Hf O O O O O O Hf O O O O Hf O O O La O La La La O O La O La O O Li O O Li O", "tags": "011110111000001011111011111000010110111000100010011000110110111011010101211221211111222112112222112221111222212121111222221121121111112211222222111111111111111111", "positions_angstrom": [[4.499, 5.243, 8.175], [1.894, 2.79, 9.966], [6.429, 6.057, 15.967], [1.916, 2.326, 14.793], [5.021, 8.985, 11.412], [5.368, 9.921, 8.005], [9.277, 4.3, 13.36], [9.34, 0.223, 10.25], [9.766, 9.424, 12.468], [0.792, 3.009, 8.825], [7.914, 2.068, 6.551], [8.447, 5.785, 8.684], [2.76, 0.124, 5.811], [0.438, 2.083, 6.04], [8.06, 6.561, 10.036], [2.792, 8.955, 5.397], [4.892, 4.638, 10.844], [8.797, 8.031, 10.185], [4.951, 5.789, 9.73], [0.66, 4.53, 11.575], [2.141, 7.639, 14.889], [0.823, 3.657, 5.656], [3.603, 8.399, 10.864], [5.908, 0.837, 10.046], [8.756, 8.59, 14.762], [7.978, 2.288, 11.314], [3.018, 3.11, 13.922], [3.788, 9.513, 8.198], [1.086, 4.467, 8.107], [6.609, 2.054, 5.546], [2.963, 7.455, 6.228], [3.848, 6.904, 10.273], [4.731, 3.863, 5.921], [1.839, 3.065, 19.424], [8.138, 4.394, 14.498], [4.02, 1.155, 5.392], [1.302, 3.035, 11.468], [2.495, 8.338, 12.049], [8.671, 0.685, 14.345], [8.201, 5.135, 7.227], [9.337, 1.757, 5.798], [6.716, 5.608, 6.658], [4.464, 2.461, 14.097], [8.079, 3.522, 7.255], [2.84, 0.066, 7.43], [6.01, 0.874, 8.42], [7.043, 3.292, 14.204], [5.057, 2.26, 6.078], [9.622, 5.495, 6.457], [9.371, 1.798, 10.758], [5.974, 10.305, 11.341], [3.342, 8.028, 7.705], [1.396, 0.926, 5.35], [5.08, 5.308, 6.646], [3.015, 8.283, 13.631], [9.93, 5.364, 12.276], [7.493, 1.018, 7.742], [5.477, 7.305, 15.783], [7.185, 8.638, 17.702], [1.676, 6.366, 6.245], [5.708, 0.649, 12.649], [9.542, 9.835, 14.07], [9.85, 2.811, 9.555], [4.261, 6.503, 5.847], [3.262, 9.5, 9.73], [8.662, 5.684, 11.271], [0.707, 5.04, 6.594], [8.917, 9.4, 11.099], [0.707, 1.94, 7.622], [2.614, 2.807, 12.357], [5.08, 1.998, 7.691], [7.377, 9.562, 11.58], [8.856, 5.493, 21.783], [7.24, 0.723, 17.671], [7.182, 5.965, 17.431], [3.605, 2.907, 22.889], [7.105, 2.908, 22.891], [0.14, 3.304, 17.611], [5.354, 6.856, 23.264], [3.509, 6.067, 15.423], [3.796, 8.59, 17.54], [10.329, 8.472, 17.399], [0.52, 10.174, 14.724], [8.826, 9.775, 18.04], [0.101, 9.63, 21.507], [8.857, 4.051, 23.313], [3.604, 9.629, 21.504], [5.287, 3.01, 19.522], [3.937, 0.779, 17.51], [3.608, 6.908, 21.305], [8.694, 5.743, 19.606], [3.548, 9.703, 14.085], [7.099, 9.628, 21.506], [8.849, 10.742, 21.79], [7.102, 6.909, 21.305], [8.85, 1.608, 23.263], [1.809, 8.303, 19.145], [0.106, 7.25, 19.176], [5.352, 10.746, 21.793], [7.109, 4.379, 21.497], [1.854, 4.049, 23.307], [0.168, 1.868, 19.184], [8.886, 8.337, 19.534], [5.22, 4.477, 18.139], [6.974, 3.401, 17.71], [0.105, 6.91, 21.304], [5.357, 5.496, 21.782], [5.353, 1.611, 23.27], [0.101, 8.152, 22.893], [8.889, 10.992, 19.678], [3.603, 8.153, 22.893], [5.411, 10.982, 19.629], [8.848, 9.297, 23.318], [5.434, 5.789, 19.624], [8.868, 4.439, 18.003], [3.647, 5.94, 17.649], [7.124, 7.245, 19.226], [0.103, 2.906, 22.887], [1.852, 6.854, 23.26], [3.607, 4.378, 21.495], [1.853, 1.607, 23.26], [0.1, 1.659, 21.304], [8.953, 4.179, 15.877], [7.084, 1.935, 19.256], [7.099, 8.153, 22.894], [3.575, 3.398, 17.657], [1.81, 4.572, 17.953], [1.852, 10.741, 21.788], [5.409, 9.76, 17.891], [3.582, 7.32, 19.164], [5.381, 8.301, 19.459], [8.876, 3.006, 19.406], [-0.061, 5.834, 17.737], [1.789, 5.255, 16.014], [3.61, 1.659, 21.306], [1.852, 9.296, 23.316], [3.547, 1.875, 19.172], [1.847, 5.803, 19.598], [7.1, 1.659, 21.307], [0.105, 4.379, 21.493], [5.35, 9.3, 23.322], [1.856, 5.493, 21.782], [8.853, 6.856, 23.262], [5.355, 4.053, 23.308], [6.416, 6.575, 9.909], [10.377, 6.878, 15.382], [7.49, 5.902, 14.715], [6.104, 8.947, 14.146], [5.828, 1.929, 15.809], [10.234, 2.034, 15.408], [4.189, 7.131, 13.569], [3.258, 4.717, 13.935], [5.963, 2.906, 12.096], [10.325, 0.707, 17.473], [1.904, 9.789, 17.173], [5.759, 10.188, 15.851], [0.143, 1.943, 11.834], [2.147, 0.434, 13.933], [5.352, 4.814, 15.978], [1.847, 11.054, 19.496], [3.759, 5.654, 12.265], [10.464, 6.584, 13.116]]}, "run_times": ["melt and quench of 2 cells with the learned potential PET-MAD, 64 runs (162 atoms): 2,010 to 5,324 s each on 4 vCPUs (AMD EPYC, Intel Xeon).", "r²SCAN relaxation, 127 runs (162 atoms): 122 to 1,111 s each on 16 vCPUs (AMD EPYC, Intel Xeon).", "HSE06 single point, 4 runs (162 atoms): 418 to 564 s each on 16 vCPUs (AMD EPYC)."]}